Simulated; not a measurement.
{"formula": "PbCeV2O8", "space_group": "I-4m2", "property": "band gap under pressure", "method": {"name": "r²SCAN, from cells of slightly less and more volume with the shape and atoms relaxed, at 0 K", "program": "dft", "known_error": "In our tests of r²SCAN on nine mostly stiff crystals without moments, the gap's dE/d ln V was on average 1.0 eV from the measured one and its dE/dP 7 meV per GPa, though a soft crystal's error per GPa can be many times that."}, "notes": ["The slopes leave out spin–orbit coupling, which can change them.", "The remaining notes are on the crystal's structure and ground state.", "With spin–orbit coupling a gap in r²SCAN is usually too narrow, so it needn't be nearer the real one than the gap without."], "caution": "Some of these results are doubtful; see the notes after them.", "structure": {"cell": {"a": 7.376, "c": 6.433}, "sites": [["Pb", "2a", 0, 0, 0], ["Ce", "2c", 0, 0.5, 0.25], ["V", "2b", 0, 0, 0.5], ["V", "2d", 0, 0.5, 0.75], ["O", "8i", 0.1876, 0, 0.6583], ["O", "8i", 0.3287, 0, 0.0709]], "relaxed_in": "r²SCAN", "starting_structure": "a calculated one, made by putting other elements into a structure from the Materials Project or the Crystallography Open Database and relaxing it with the learned potential PET-OMat"}, "values": {"gap_slope_with_pressure_meV_per_GPa": -7.3, "gap_slope_with_log_volume_eV": 0.79, "least_direct_gap_slope_with_log_volume_eV": 0.9, "hydrostatic_bulk_modulus_GPa": 108}, "ground_state": {"method": "r²SCAN", "program": "dft", "energy_above_hull_meV_per_atom": 0, "band_gap_eV": 0.81, "band_gap_with_spin_orbit_eV": 0.64, "magnetic_order": "none"}, "notes_on_the_results": {"notes": ["With 2% less and more volume (steps of 0.02 in ln V), and the shape and atoms relaxed, the pressure changes by +2.29 and −2.03 GPa, which is a bulk modulus of 108 GPa. Each 1% of volume changes a by 0.43% and c by 0.14%.", "The r²SCAN gap changes by −19 meV when squeezed and by +13 meV when stretched, so dE/d ln V is 0.79 eV and dE/dP is −7.3 meV per GPa.", "The least direct gap changes by −19 meV when squeezed and by +17 meV when stretched, so its dE/d ln V is 0.90 eV and its dE/dP is −8.3 meV per GPa.", "A slope of under 1 eV in the volume is within the method's error, so even its sign is unsure.", "The remaining notes are on the crystal's structure and ground state.", "At its size, the gap in r²SCAN is typically 20 to 40% too narrow, by our tests, and can be under half the real one."]}, "run_times": {"this_property": ["r²SCAN relaxation in a fixed cell, 5 runs (12 atoms, 6×6×6 k-mesh): from 13 s (1 step) to 17 s (2 steps) on 16 vCPUs, summing to 76 s.", "r²SCAN single point with band energies, 3 runs (12 atoms, 5×5×5 k-mesh, bands at 39 k-points): 22 to 25 s each on 4 vCPUs (Intel Xeon), summing to 72 s.", "Together these used 25 vCPU-minutes."]}}